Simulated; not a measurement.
{"formula": "Na2Cr2SiSe6", "space_group": "C2/m", "property": "band gap", "method": {"name": "HSE06, without phonons or spin–orbit coupling", "program": "dft", "known_error": "In our tests on 44 magnetic insulators of 3d metals, HSE06 missed the measured gap, mostly an edge of absorption, by 0.7 eV on average, and was usually too wide."}, "notes": ["Whether the gap is direct is judged in the zone of the magnetic cell, which is twice as large as the crystal's primitive cell and folds its bands.", "HSE06 can open a false gap in a magnetic chalcogenide, pnictide or intermetallic compound of V, Cr, Fe, Co or Ni that is really a metal, or make a real gap far too wide: in one of our tests three times the measured one.", "The remaining notes are on the crystal's structure and ground state.", "r²SCAN can choose the wrong magnetic order, or give one to a crystal that really has none."], "values": {"band_gap_eV": 1.93, "gap_type": "indirect", "least_direct_gap_eV": 2.12}, "structure": {"cell": {"a": 6.355, "b": 10.945, "c": 7.296, "beta": 106.79}, "sites": [["Na", "4g", 0, 0.1693, 0], ["Cr", "4h", 0, 0.3332, 0.5], ["Si", "2c", 0, 0, 0.5], ["Se", "4i", 0.2537, 0, 0.3023], ["Se", "8j", 0.229, 0.1627, 0.6969]], "relaxed_in": "r²SCAN", "starting_structure": "a calculated one from the Alexandria database"}, "ground_state": {"method": "r²SCAN", "program": "dft", "energy_above_hull_meV_per_atom": 25, "band_gap_eV": 1.5, "magnetic_order": "antiferromagnetic"}, "run_times": {"this_property": ["HSE06 single point with band energies (22 atoms, 20 k-points, bands at 8 k-points, spin-polarised): 73 s on 16 vCPUs (AMD EPYC).", "PBEsol+U single point (22 atoms, 6 k-points, spin-polarised): 12 s on 4 vCPUs (Intel Xeon).", "HSE06 single point (22 atoms, 20 k-points, spin-polarised): 76 s on 16 vCPUs (Intel Xeon).", "Together these used 41 vCPU-minutes."]}}